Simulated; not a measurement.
{"formula": "K2Si2O5", "space_group": "Cc", "property": "relaxed structure and ground state", "method": {"name": "optB86b-vdW", "program": "VASP 6.6.1", "in_general": "The crystal is relaxed with density functional theory in VASP, a plane-wave PAW code, using optB86b-vdW, a nonlocal van der Waals functional, with spin. DFT starts from a learned potential's guess (PET-MAD or PET-OMat) where that lies near the starting structure, and from the starting structure too where the guess goes far. A few collinear magnetic orders are tried wherever a moment survives, and the relaxation keeps the starting symmetry unless such an order lowers it. All this is at 0 K, for perfectly ordered crystals, without zero-point energy, spin–orbit coupling or a Hubbard U. VASP gives the energies, forces and stresses, and our own optimiser moves the atoms and the cell, with the stress corrected for the finite cutoff."}, "values": {"volume_Å3_per_atom": 15.18, "density_g_per_cm3": 2.6, "formation_energy_eV_per_atom": -2.646, "band_gap_eV": 4.47, "least_direct_gap_eV": 4.47, "magnetic_order": "none"}, "structure": {"cell": {"a": 16.233, "b": 11.297, "c": 9.918, "beta": 115.63}, "sites": [["K", "4a", 0, 0.0138, 0], ["K", "4a", 0.0116, 0.2428, 0.7666], ["K", "4a", 0.051, 0.4798, 0.9595], ["K", "4a", 0.1518, 0.2268, 0.6094], ["K", "4a", 0.2968, 0.2346, 0.009], ["K", "4a", 0.3543, 0.2423, 0.4181], ["Si", "4a", 0.0989, 0.2693, 0.223], ["Si", "4a", 0.1903, 0.0218, 0.3646], ["Si", "4a", 0.2149, 0.4861, 0.8102], ["Si", "4a", 0.3186, 0.0193, 0.7086], ["Si", "4a", 0.337, 0.483, 0.6514], ["Si", "4a", 0.4376, 0.251, 0.8084], ["O", "4a", 0.0345, 0.3027, 0.3114], ["O", "4a", 0.0403, 0.2418, 0.0517], ["O", "4a", 0.1075, 0.0616, 0.771], ["O", "4a", 0.1506, 0.3873, 0.8266], ["O", "4a", 0.166, 0.3851, 0.2472], ["O", "4a", 0.1721, 0.1664, 0.3299], ["O", "4a", 0.2232, 0.011, 0.5489], ["O", "4a", 0.2487, 0.4371, 0.6821], ["O", "4a", 0.2837, 0.0136, 0.8439], ["O", "4a", 0.3062, 0.4835, 0.4679], ["O", "4a", 0.3533, 0.1583, 0.7076], ["O", "4a", 0.3746, 0.3944, 0.2301], ["O", "4a", 0.3914, 0.0812, 0.2335], ["O", "4a", 0.4134, 0.3733, 0.7049], ["O", "4a", 0.4527, 0.271, 0.9751]], "relaxed_in": "optB86b-vdW", "starting_structure": "a measured one from the Crystallography Open Database", "before_relaxation": {"space_group": "Cc", "cell": {"a": 16.322, "b": 11.243, "c": 9.919, "beta": 115.97}, "sites": [["K", "4a", 0, 0.0149, 0], ["K", "4a", 0.0161, 0.2396, 0.7638], ["K", "4a", 0.0547, 0.4792, 0.95], ["K", "4a", 0.1553, 0.2254, 0.6055], ["K", "4a", 0.3037, 0.2333, 0.0013], ["K", "4a", 0.3578, 0.2432, 0.4129], ["Si", "4a", 0.1009, 0.27, 0.2184], ["Si", "4a", 0.1951, 0.0246, 0.3571], ["Si", "4a", 0.2157, 0.486, 0.8062], ["Si", "4a", 0.3231, 0.0186, 0.7031], ["Si", "4a", 0.3374, 0.4822, 0.6475], ["Si", "4a", 0.4413, 0.2522, 0.8048], ["O", "4a", 0.0373, 0.2969, 0.3052], ["O", "4a", 0.0428, 0.2431, 0.0485], ["O", "4a", 0.1147, 0.0592, 0.7687], ["O", "4a", 0.1551, 0.384, 0.8209], ["O", "4a", 0.1637, 0.3885, 0.2445], ["O", "4a", 0.1739, 0.1672, 0.3204], ["O", "4a", 0.2318, 0.0157, 0.5409], ["O", "4a", 0.2513, 0.4411, 0.6821], ["O", "4a", 0.2847, 0.0087, 0.8315], ["O", "4a", 0.3049, 0.4824, 0.4651], ["O", "4a", 0.3608, 0.1557, 0.713], ["O", "4a", 0.3781, 0.3965, 0.2247], ["O", "4a", 0.3949, 0.0816, 0.2278], ["O", "4a", 0.411, 0.3718, 0.6987], ["O", "4a", 0.4587, 0.2742, 0.9705]]}}, "measured": ["Measured at 150 K: a = 16.322 Å, b = 11.243 Å, c = 9.919 Å and β = 115.97° (Acta Crystallographica B, 1998; COD 2003026). The relaxed volume is 0.2% larger. In the measured cell, the relaxed fractional coordinates put every atom within 0.12 Å of its measured place."], "notes_on_the_results": {"notes": ["Relaxed K₂Si₂O₅: space group Cc, 54 atoms in the primitive cell, 15.18 Å³ per atom, 2.60 g/cm³", "Neighbours: K1 has 9 O at 2.63 to 3.45 Å and 2 Si at 3.34 and 3.43 Å [1 more O at 3.68 Å]. K2 has 6 O at 2.56 to 2.70 Å [KO₆ octahedron, angles 84 to 99°]. K3 has 6 O at 2.68 to 3.15 Å [4 more O at 3.61 to 3.70 Å]. K4 has 8 O at 2.75 to 3.08 Å [1 more O at 3.39 Å]. K5 has 7 O at 2.70 to 3.22 Å [2 more O at 3.54 to 3.59 Å]. K6 has 9 O at 2.66 to 3.21 Å [1 more O at 3.76 Å]. Si1, Si2, Si3, Si4, Si5 and Si6 have 4 O at 1.57 to 1.68 Å [SiO₄ tetrahedron, angles 100 to 119°]. O1, O6, O9 and O11 have 2 Si at 1.66 to 1.67 Å (135 to 146° apart) and 2 K at 2.81 to 3.08 Å. O2, O4, O12, O13 and O15 have 1 Si at 1.58 Å and 4 K at 2.61 to 2.92 Å. O3 has 1 Si at 1.57 Å and 5 K (3 at 2.56 to 2.75 and 2 at 3.45 to 3.54 Å). O5 has 2 Si at 1.65 Å (159° apart) and 2 K at 2.86 and 3.21 Å. O7, O10 and O14 have 2 Si at 1.66 to 1.67 Å (139° apart) and 3 K at 2.87 to 3.45 Å. O8 has 2 Si at 1.67 and 1.68 Å (128° apart) and 2 K at 2.77 and 3.15 Å. The shortest Si–Si distance is 3.02 Å and K–K 3.19 Å.", "Formation energy: −2.646 eV per atom, from bcc K (space group Im-3m), Si (space group Fd-3m) and O₂ molecules.", "Magnetism: no moments survive from a start with parallel spins.", "Band gap (optB86b-vdW): 4.47 eV, direct, at Γ."]}, "run_times": {"this_calculation": ["The learned potential PET-MAD, first guess at the structure, which DFT may not use (54 atoms): 21 s on 4 vCPUs (AMD EPYC).", "VASP, optB86b-vdW single point, 2 runs (54 atoms): 4.2 min (9 k-points, spin-polarised, light settings) and 8.4 min (24 k-points) on 32 vCPUs (AMD EPYC).", "The learned potential PET-OMat, finite-difference Hessian to precondition DFT's relaxation (54 atoms): 25 s on 4 vCPUs (AMD EPYC).", "VASP, optB86b-vdW relaxation (54 atoms, 9 k-points, 6 steps): 21 min on 32 vCPUs (AMD EPYC).", "VASP, optB86b-vdW single point with band energies (54 atoms, 12 k-points, bands at 58 k-points): 25 min on 32 vCPUs (AMD EPYC).", "Together these used 32 vCPU-hours."]}}